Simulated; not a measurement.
{"formula": "YCuSbO", "space_group": "P4/nmm", "property": "relaxed structure and formation energy", "method": {"name": "r²SCAN", "program": "dft", "known_error": "On compounds other than oxides and halides in our tests, it missed measured formation enthalpies by 0.06 eV per atom and volumes by 1.6% on average. Its competing phases and elements may have used any of our builds. Put on one zero, their energies agreed within 0.13 meV per atom in nine of ten, but about one magnetic run in fifty ended in another state."}, "notes": ["The values with spin–orbit coupling rest on a further run, with no atom moved. All the others leave it out.", "The hull is built from a list of measured and predicted phases of these elements, in the same method. Most of those were relaxed by a learned potential and then loosely by DFT, which in a few left the potential's cell as it was.", "In our tests the cohesive energies of 22 transition metals missed by 0.4 eV per atom on average, and a compound carries its elements' errors in proportion.", "The states at the Fermi level are averaged over about 0.1 eV.", "Our list of phases has no other structure of this formula, so none was compared."], "values": {"formation_energy_eV_per_atom": -1.828, "energy_above_hull_meV_per_atom": 31, "cohesive_energy_eV_per_atom": 5.18, "band_gap_eV": 0.0, "states_at_fermi_level_per_eV_per_atom": 0.19, "unenhanced_sommerfeld_coefficient_mJ_per_K2_per_mol_of_atoms": 0.45, "density_g_per_cm3": 6.46, "volume_Å3_per_atom": 18.64, "magnetic_order": "none", "formation_energy_with_spin_orbit_eV_per_atom": -1.828, "band_gap_with_spin_orbit_eV": 0.0, "states_at_fermi_level_with_spin_orbit_per_eV_per_atom": 0.2, "dimensions_of_bonding": 3, "is_polar": false, "nearest_neighbours_Å": {"Y–O": 2.23, "Cu–Sb": 2.62}, "neighbours": {"Y": "4 O at 2.23 Å, 4 Sb at 3.45 Å and 4 Y at 3.52 Å", "Cu": "4 Sb at 2.62 Å and 4 Cu at 2.73 Å", "Sb": "4 Cu at 2.62 Å and 4 Y at 3.45 Å", "O": "4 Y at 2.23 Å [OY₄ tetrahedron, angles 104 to 120°]"}, "shortest_distances_of_other_pairs_Å": {"Sb–Sb": 3.86}, "lowest_mixture_of_other_formulas": [{"formula": "Y2SbO2", "space_group": "I4/mmm", "share_of_atoms": 0.625, "formation_energy_eV_per_atom": -2.974, "structure_is_by_analogy": true}, {"formula": "Cu", "share_of_atoms": 0.25}, {"formula": "Sb", "share_of_atoms": 0.125}], "energy_above_that_mixture_meV_per_atom": 31}, "structure": {"origin_choice": 2, "cell": {"a": 3.863, "c": 9.99}, "sites": [["Y", "2c", 0.25, 0.25, 0.3891], ["Cu", "2a", 0.75, 0.25, 0], ["Sb", "2c", 0.25, 0.25, 0.8223], ["O", "2b", 0.75, 0.25, 0.5]], "relaxed_in": "r²SCAN", "before_relaxation": {"source": "a guess, made by putting other elements into a structure that a learned potential had relaxed, and scaling its cell", "space_group": "P4/nmm", "origin_choice": 2, "cell": {"a": 3.999, "c": 9.254}, "sites": [["Y", "2c", 0.25, 0.25, 0.3755], ["Cu", "2a", 0.75, 0.25, 0], ["Sb", "2c", 0.25, 0.25, 0.8318], ["O", "2b", 0.75, 0.25, 0.5]]}}, "notes_on_the_results": {"notes": ["DFT reaches this structure both by itself and after a learned potential has taken the relaxation's first steps. No distortion of lower symmetry was looked for, except any that an order of spins or orbitals brings, so the crystal may be unstable against one.", "Through its 4 O, Y shares edges with 4 Y, and corners with 4 Y (Y–O–Y 120°). That count leaves out Cu and Sb.", "The formation energy is relative to hcp Y (ferromagnetic in r²SCAN, unlike the real metal; the moments lower that metal by about 40 meV per Y atom), fcc Cu, rhombohedral Sb and O₂ molecules.", "No lower state came from starting with parallel spins. The first, coarse run had moments, which died in the relaxation."]}, "run_times": {"relaxation_and_ground_state": ["The learned potential PET-MAD, first guess at the structure, which DFT may not use (8 atoms): 11 s on 4 vCPUs (Intel Xeon).", "r²SCAN single point, 6 runs (8 atoms): from 11 s (256 k-points, light settings) to 18 s (588 k-points) on 4 vCPUs (AMD EPYC), summing to 82 s.", "r²SCAN relaxation, 2 runs (8 atoms, 256 k-points, spin-polarised, 5 steps): 12 to 14 s each on 16 vCPUs (AMD EPYC).", "r²SCAN relaxation, 2 runs (8 atoms, 100 k-points): 9 s (2 steps) and 15 s (7 steps) on 4 vCPUs (AMD EPYC).", "r²SCAN single point with band energies (8 atoms, 294 k-points, bands at 156 k-points): 18 s on 4 vCPUs (AMD EPYC).", "r²SCAN single point with density of states (8 atoms, 128 k-points, 1,024-point k-mesh for the density of states): 15 s on 4 vCPUs (AMD EPYC).", "r²SCAN+SOC single point with density of states (8 atoms, 128 k-points, 1,024-point k-mesh for the density of states): 18 s on 16 vCPUs (AMD EPYC).", "Together these used 22 vCPU-minutes."]}}